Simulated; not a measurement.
{"formula": "Hf2ZrFe4As4", "space_group": "Pm", "property": "magnetic ground state among collinear orders", "method": {"name": "r²SCAN", "program": "dft", "known_error": "On metals of V to Ni other than oxides and halides in our tests, it told rightly whether a magnet has a net moment or is an antiferromagnet in 82 of 96, made strong magnets' net moments 14% too large on average, and gave moments to 13 of 22 that have no magnetic order. Its competing phases and elements may have used any of our builds. Put on one zero, their energies agreed within 0.13 meV per atom in nine of ten, but about one magnetic run in fifty ended in another state."}, "notes": ["The moments are spins alone, and a site's is that within a sphere whose radius is about 0.4 of its atom's shortest bond.", "A label such as Hf1 counts that element's sites, in the structure's order.", "The values with spin–orbit coupling rest on a further run, with no atom moved and the spins started along c. All the others leave it out.", "r²SCAN puts the magnetic metals Cr, Fe and Co too low in energy beside many of their compounds, so one that has been made can seem unstable, most of all where that element is among its competing phases.", "Plain r²SCAN's moments in the antiferromagnetic metals that we tested were about right where the measured ones are large, but 1 to 2 μB too high where those are about 2 μB or less. Plain r²SCAN also gives moments, small or large, to many metals that have no magnetic order."], "caution": "Some of these results are doubtful; see the notes after them.", "structure": {"cell": {"a": 6.502, "b": 3.697, "c": 7.606, "beta": 89.72}, "sites": [["Hf", "1a", 0, 0, 0], ["Hf", "1a", 0.4908, 0, 0.8432], ["Zr", "1b", 0.5868, 0.5, 0.4964], ["Fe", "1a", 0.4404, 0, 0.2277], ["Fe", "1a", 0.9181, 0, 0.6194], ["Fe", "1b", 0.1782, 0.5, 0.7224], ["Fe", "1b", 0.6712, 0.5, 0.1239], ["As", "1a", 0.2765, 0, 0.5221], ["As", "1a", 0.8194, 0, 0.3081], ["As", "1b", 0.2917, 0.5, 0.0539], ["As", "1b", 0.7967, 0.5, 0.8112]], "relaxed_in": "r²SCAN", "starting_structure": "a calculated one from the Open Quantum Materials Database"}, "values": {"magnetic_order": "antiferromagnetic", "kind_of_order_is_decided_in_this_method": true, "net_moment_μB_per_formula_unit": 0.0, "site_moments_μB": {"Hf1": [0.11, -0.11], "Hf2": [0.14, -0.14], "Zr": [0.03, -0.03], "Fe1": [2.58, -2.58], "Fe2": [2.56, -2.56], "Fe3": [2.59, -2.59], "Fe4": [2.55, -2.55]}, "with_spin_orbit": {"sizes_of_spin_moments_μB": {"Fe": 2.57}}, "without_it_on_the_same_k_points": {"sizes_of_spin_moments_μB": {"Fe": 2.57}}, "list_of_orders": [{"order": "the ground state's order (spins opposed in none of the Fe1–Fe4 pairs at 2.46 Å, all of the Fe1–Fe2 pairs at 4.38 Å, none of the Fe3–Fe4 pairs at 4.42 Å and none at 4.48 Å)", "energy_meV_per_magnetic_atom": -22}, {"order": "spins opposed in none of the Fe1–Fe4 pairs at 2.46 Å, all of the Fe1–Fe2 pairs at 4.38 Å, all of the Fe3–Fe4 pairs at 4.42 Å and all at 4.48 Å", "energy_meV_per_magnetic_atom": -14.0}, {"order": "parallel spins", "energy_meV_per_magnetic_atom": 0}, {"order": "spins opposed in all of the Fe1–Fe4 pairs at 2.46 Å, all of the Fe1–Fe2 pairs at 4.38 Å, none of the Fe3–Fe4 pairs at 4.42 Å and none at 4.48 Å", "energy_meV_per_magnetic_atom": 166}]}, "ground_state": {"method": "r²SCAN", "program": "dft", "energy_above_hull_meV_per_atom": 86}, "notes_on_the_results": {"notes": ["By their coarse meshes of k-points, the list's energies can be several meV off.", "Spins are parallel out to 3.70 Å, and opposed in all of the Fe1–Fe2 pairs at 4.31 Å and in none of the Fe3–Fe4 pairs at 4.44 Å.", "This is the lowest state found from 36 collinear starts. The list's distances and energies, per Fe, are from rougher runs with fewer k-points, on the structure relaxed from parallel spins. With the two compared states relaxed and with the full k-points, this state lies 29 meV per Fe below parallel spins. The list leaves out further states, from +2.4 up."]}}